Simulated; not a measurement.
{"formula": "Ba3Ti3O8", "space_group": "P-1", "property": "relaxed structure and formation energy", "method": {"name": "r²SCAN+U (U = 1.4 eV on Ti)", "program": "dft", "known_error": "On oxides and halides with a U in our tests, it missed measured formation enthalpies by 0.03 eV per atom and volumes by 1% on average. Its competing phases and elements may have used any of our builds. Put on one zero, their energies agreed within 0.13 meV per atom in nine of ten, but about one magnetic run in fifty ended in another state."}, "notes": ["A learned potential took the relaxation's first steps, and DFT finished it. No distortion of lower symmetry was looked for, except any that an order of spins or orbitals brings, so the crystal may be unstable against one.", "The hull is built from a list of measured and predicted phases of these elements, in the same method. Most of those were relaxed by a learned potential and then loosely by DFT, which in a few left the potential's cell as it was.", "The energies of the metals with a U, and of O₂, F₂ and Cl₂, each have a shift that is fitted to measured formation enthalpies.", "A label such as Ba1 counts that element's sites, in the structure's order.", "The formation energy is relative to bcc Ba, Ti's fitted energy and O₂'s fitted energy.", "Its gap is called direct or indirect in the zone of the magnetic cell, which is twice as large as the crystal's primitive cell and folds its bands.", "In our tests on six oxides and oxyhalides of Ti or V with one d electron, the gap in r²SCAN with a U was 0.1 to 0.7 eV too narrow in three, but about 0.8 too wide in the three whose measured gaps are only 0.1 to 0.2 eV.", "r²SCAN+U can choose the wrong magnetic order, or give one to a crystal that really has none.", "A U can give moments to a compound with one d electron that really has none, as it does the metal SrVO₃, and VO₂, whose ions really pair.", "With a U, an order of the d orbitals can distort a crystal far more than it really does."], "caution": "Some of these results are doubtful; see the notes after them.", "structure": {"cell": {"a": 5.642, "b": 5.744, "c": 6.998, "alpha": 87.88, "beta": 89.24, "gamma": 61.1}, "sites": [["Ba", "1a", 0, 0, 0], ["Ba", "2i", 0.3364, 0.3288, 0.6694], ["Ti", "1b", 0, 0, 0.5], ["Ti", "2i", 0.3194, 0.3631, 0.1847], ["O", "1c", 0, 0.5, 0], ["O", "1e", 0.5, 0.5, 0], ["O", "2i", 0.1682, 0.6586, 0.335], ["O", "2i", 0.1685, 0.161, 0.3252], ["O", "2i", 0.3476, 0.8353, 0.6795]], "relaxed_in": "r²SCAN+U (U = 1.4 eV on Ti)", "before_relaxation": {"source": "a calculated one from the Materials Project", "space_group": "C2/m", "cell": {"a": 10.098, "b": 5.69, "c": 7.042, "beta": 91.7}, "sites": [["Ba", "2a", 0, 0, 0], ["Ba", "4i", 0.3345, 0, 0.6673], ["Ti", "2c", 0, 0, 0.5], ["Ti", "4i", 0.3177, 0, 0.184], ["O", "4e", 0.25, 0.25, 0], ["O", "4i", 0.1664, 0, 0.3386], ["O", "8j", 0.0814, 0.2539, 0.6729]]}}, "values": {"formation_energy_eV_per_atom": -3.24, "energy_above_hull_meV_per_atom": 23, "band_gap_eV": 0.36, "gap_is_direct": false, "least_direct_gap_eV": 0.54, "density_g_per_cm3": 5.72, "volume_Å3_per_atom": 14.17, "magnetic_order": "antiferromagnetic", "kind_of_order_is_decided_in_this_method": true, "net_moment_μB_per_formula_unit": 0.0, "dimensions_of_bonding": 3, "is_polar": false, "nearest_neighbours_Å": {"Ti–O": 1.85, "Ba–O": 2.8}, "neighbours": {"Ba1": "10 O at 2.83 to 2.89 Å", "Ba2": "11 O at 2.80 to 2.96 Å", "Ti1": "6 O (2 at 2.00, 2 at 2.10 and 2 at 2.12 Å) [TiO₆ octahedron]", "Ti2": "5 O at 1.85 to 2.04 Å [TiO₅ square pyramid]", "O1, O2, O4 and O5": "2 Ti at 1.90 to 2.12 Å (170 to 180° apart) and 4 Ba at 2.80 to 2.96 Å", "O3": "2 Ti at 1.85 and 2.10 Å (178° apart) and 4 Ba at 2.81 to 2.86 Å"}, "shortest_distances_of_other_pairs_Å": {"Ba–Ti": 3.38, "Ba–Ba": 3.94, "Ti–Ti": 3.95}, "lowest_mixture_of_other_formulas": [{"formula": "Ba4Ti3O10", "space_group": "Fmm2", "share_of_atoms": 0.607, "formation_energy_eV_per_atom": -3.367, "structure_is_from": "the Materials Project"}, {"formula": "BaTiO3", "space_group": "R3m", "share_of_atoms": 0.357, "formation_energy_eV_per_atom": -3.412, "structure_is_from": "the Materials Project"}, {"formula": "Ti", "share_of_atoms": 0.036}], "energy_above_that_mixture_meV_per_atom": 23}, "notes_on_the_results": {"notes": ["The crystal's relaxation began in space group C2/m with 14 atoms in the primitive cell, and didn't keep that symmetry.", "Through its 10 O, Ba1 shares faces with 6 Ba and 4 Ti, edges with 4 Ti, and corners with 10 Ba. Through its 11 O, Ba2 shares faces with 6 Ba and 6 Ti, edges with 2 Ti, and corners with 11 Ba. Through its 6 O, Ti1 shares faces with 8 Ba, and corners with 6 Ti (Ti–O–Ti 170 to 178°). Through its 5 O, Ti2 shares faces with 4 Ba, edges with 4 Ba, and corners with 5 Ti (Ti–O–Ti 170 to 180°).", "Another structure of this formula, one from the Materials Project in space group C2/m, lies 2 meV per atom above the crystal, which counts as a tie, and has nearly the same volume.", "The lowest calculated mixture of competing phases rests on the fitted energy of Ti, with which that metal's compounds are usually off by 0.1 eV for each of its atoms, and seldom by over 0.3. Alloys and other metal-rich compounds of Ti are left out in r²SCAN+U, and one of them might lower the mixture.", "Occupations of the d shells' natural orbitals, out of 1 for each spin, with U = 1.4 eV on Ti: Ti1, majority 0.91, 0.25, 0.19, 0.14 × 2 and minority 0.22, 0.18, 0.12, 0.11, 0.08; Ti2, majority 0.40, 0.28, 0.22, 0.18 × 2 and minority 0.28, 0.25, 0.21, 0.17 × 2.", "The electrons with a U may settle in several states, and this is the lowest that a search found in this cell. The orbitals with a U have less symmetry than the starting structure, and the atoms were free to follow."]}, "run_times": {"relaxation_and_ground_state": ["The learned potential PET-MAD, first guess at the structure, which DFT may not use (14 atoms): 11 s on 4 vCPUs (AMD EPYC).", "r²SCAN+U single point, 5 runs (14 atoms): from 15 s to 25 s (both of those: 48 k-points, spin-polarised) on 4 vCPUs (AMD EPYC), summing to 95 s.", "r²SCAN+U single point, 23 runs (spin-polarised): from 7 s (28 atoms, 18 k-points, light settings) to 1.9 min (28 atoms, 240 k-points) on 16 vCPUs (AMD EPYC), summing to 7.4 min.", "r²SCAN+U search for the lowest filling of the orbitals, 3 runs (spin-polarised, light settings): from 48 s (28 atoms, 8 k-points) to 2.4 min (14 atoms, 18 k-points) on 4 vCPUs (AMD EPYC), summing to 4.0 min.", "r²SCAN+U relaxation, 5 runs: from 17 s (14 atoms, 240 k-points, 7 steps) to 69 s (28 atoms, 60 k-points, spin-polarised, 11 steps) on 16 vCPUs (AMD EPYC), summing to 3.5 min.", "r²SCAN+U single point with band energies, 3 runs (28 atoms, 240 k-points, spin-polarised): from 80 s (bands at 15 k-points) to 1.9 min (bands at 202 k-points) on 16 vCPUs (AMD EPYC), summing to 4.8 min.", "Together these used 4.6 vCPU-hours."]}}